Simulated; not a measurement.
{"formula": "CaZnOS", "space_group": "P6_3mc", "property": "point defect", "of": {"defect": "N on S's site"}, "method": {"name": "HSE06 supercell at one k-point, with the atoms held where r²SCAN left them after a search in PBEsol, and corrected for its size", "program": "VASP 6.6.1, with our DFT code for the band gap and the permittivities, and pydefect 0.10.1 for the correction"}, "notes": ["Charges from +1 to −1 were calculated, in a supercell of 56 atoms whose images lie 9.9 Å apart. There, at one mean-value k-point, away from Γ, VASP relaxed nine defect structures with PBEsol, and then, with r²SCAN, the best at each charge that the defect held. A relaxation stops, often at its first step in the second functional, once it is predicted to gain under 4 meV more in the first or 8 meV in the second, and that gain is counted. One that runs out of steps may have up to 50 meV left. The size correction (after Kumagai and Oba) uses a static permittivity of 10.3.", "Only the nearest neighbours are listed, so longer bonds may be left out.", "The remaining notes are on the crystal's structure and ground state.", "The gap in r²SCAN is typically 20 to 30% too narrow, by our tests."], "caution": "Some of these results are doubtful; see the notes after them.", "values": {"host_band_gap_eV": 4.04, "stable_charges": [0, -1], "transition_levels": [{"charges": "0/-1", "above_valence_band_eV": 1.15, "below_conduction_band_eV": 2.89}]}, "structure": {"cell": {"a": 3.75, "c": 11.333}, "sites": [["Ca", "2b", "1/3", "2/3", 0], ["Zn", "2a", 0, 0, 0.229], ["O", "2a", 0, 0, 0.0616], ["S", "2b", "1/3", "2/3", 0.3107]], "relaxed_in": "r²SCAN", "starting_structure": "a calculated one from the Materials Project"}, "ground_state": {"method": "r²SCAN", "program": "our DFT code", "energy_above_hull_meV_per_atom": 5, "magnetic_order": "none"}, "notes_on_the_results": {"notes": ["VASP then ran HSE06 on three of the defect's structures and on the perfect cell, with the atoms held. Those are the states that were stable in r²SCAN or might become so, and the hybrid hasn't tested any other charge. The valence-band top is the perfect cell's highest level, moved by r²SCAN's step from its k-point to the true top, and the gap of 4.0 eV is HSE06's by our DFT code.", "As the Fermi level rises through the gap, the defect's charge goes from 0 to −1. (0/−1) lies 1.15 eV above the valence-band top and 2.89 eV below the conduction-band bottom. No positive state was found to be stable in the gap.", "Counting from the valence-band top, the study from r²SCAN's energies, in the same gap, has (0/−1) at 1.14 eV.", "At a charge of −1, it has 3 Zn at 1.99 Å and 3 Ca at 2.79 Å, where S had 3 Zn at 2.35 Å and 3 Ca at 3.05 Å. At a charge of 0, with one unpaired electron and 79% of the atoms' spin on one N, it has 3 Zn at 1.98 Å, where S had 3 Zn at 2.35 Å and 3 Ca at 3.05 Å (of which 3 Ca are now 3.34 Å away), and lies 0.4 Å off the site.", "HSE06 often makes so wide a gap too narrow, by a few tenths of an eV or, in the widest, by over 2 eV, so levels may lie further from one edge or both than is given, and one just inside the true gap may be missed."], "on_the_method": {"known_error": "Only two deep acceptors' levels were checked, which were 0.06 and 0.13 eV deeper than measured."}}, "run_times": {"this_property": ["Our DFT code, r²SCAN single point (8 atoms, 72 k-points): 8 s on 4 vCPUs (Intel Xeon Platinum 8223CL).", "Our DFT code, HSE06 single point (8 atoms, 50 k-points): 16 s on 16 vCPUs (Intel Xeon).", "Our DFT code, r²SCAN single point with band energies (8 atoms, 192 k-points, bands at 4 k-points): 11 s on 4 vCPUs (Intel Xeon).", "Our DFT code, r²SCAN DFPT Γ-point phonons, permittivity and Born charges with their ground state (8 atoms, 72 k-points, further k-points of its own for the field's response): 42 s on 4 vCPUs (AMD EPYC).", "pydefect, finite-size charge corrections, 10 runs: 1 to 3 s each on 4 vCPUs (AMD EPYC), summing to 23 s.", "Its runs, timed or not, include those on the perfect crystal, and the semilocal search for the defect's structures."]}}